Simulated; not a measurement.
{"film": "amorphous InGaZnO₄ of low density (5.53 g/cm³)", "defect": "one added H", "method": "Plane-wave PAW DFT in VASP 6.6.1, with the potentials In_d, Ga_d_GW, Zn, O and H, at 450 eV, in a periodic amorphous cell of about 72 metal atoms, made self-consistent at the one k-point (¼, ¼, ¼). Each run begins with a rough one in PBEsol, which in a charged cell gives a BRMIX warning, as it starts from neutral atoms. Every run is a single point at a structure that r²SCAN relaxed in our DFT code, in a cell that a learned potential had quenched. A defect's structure is a minimum from a search about one site. It needn't be the lowest there, nor its charge the stable one. The cell has one defect for about 100 O, and a uniform background cancels any charge. Its O are matched to the perfect film's by the least movement, which also names any vacant site, and a distance from the defect is from the nearest of that site and its H. r²SCAN and LAK are meta-GGAs, and HSE06 is a screened hybrid. A quadrupole coupling, as NMR sees it, is C_Q = eQV_zz/h, where V_zz is the largest principal value in size of the electric field gradient at the nucleus, with the atoms at rest and no spin. η is that tensor's asymmetry, from 0 to 1, and near 1 the sign of C_Q means little. Q is 2.85783 for ²H, −25.58 for ¹⁷O, 772 for ¹¹⁵In, 107 for ⁷¹Ga and 122 for ⁶⁷Zn, in mb (Pyykkö, Mol. Phys. 116, 1328, 2018), the last good to 8%. The cores are frozen, so their polarisation is left out. The atoms described are any H, any hydroxyl's O, the nearest metal to any H on metal and, where electrons are trapped, the nearby metal or pair of metals whose spheres gain most s electrons in r²SCAN. Beside an H, those must also match the metals that hold the electrons in our DFT code. If that leaves no O or no metal, the most changed one is added, which is that within 4 Å whose 1s level the defect moves most, up or down. In, Ga and Zn count as bonded to O within 2.65, 2.35 and 2.5 Å, and to H within 2.45, 2.2 and 2.25, and H to O within 1.3.", "film's_making": "The film is modelled by 8 cubic, periodic and stoichiometric cells of 168 atoms, with no surface and no hydrogen of their own. A learned potential cooled each from a melt, at 10 K/ps from 1,900 to 700 K, in a swollen box that it then released, which left it less dense, with wider voids. r²SCAN relaxed the cells to zero pressure, though a cube keeps a shear stress of about 1 GPa, and aged them: it put a vacancy (neutral, and +2) or a proton at each O, or a hydride beside each metal atom, relaxed, undid that and relaxed again, and kept any form that was over 0.04 eV lower with no O–O or metal–metal bond. A wider search can still find lower ones. A sputtered or ALD film isn't made so, and its structure may differ.", "known_errors": "Against PySCF's r²SCAN with all electrons in 11 small molecules, the gradients at In, Ga and Zn were on average 10 to 12% too small with the usual potentials, and 2 to 4% with semicore ones, which free the next s and p shells. With either they were about 4% too small at O, and 3% too large at H. In four cells of amorphous InGaZnO₄, semicore potentials raised In's by 10%, Ga's by 9% and Zn's by 4%. No value here is corrected for that. In five defects' cells with the usual potentials, a cutoff of 600 eV or four k-points moved an element's in r²SCAN by under 1% on average. No larger cell was tried, and no second code has repeated a film.", "lab_check": "Against seven measured couplings of Zn, Ga and O in crystalline oxides and hydroxides, r²SCAN's median miss was 20%, which misses our bar of 15%, LAK's 20% and HSE06's 18%. r²SCAN's were 20 to 26% too small at three Ga, 43% at the one Zn, and up to 17% too large at three O. With semicore potentials, which we tried afterwards, its median miss was 18%. We found none at In or H, or in a film.", "series": "Quadrupole couplings: added H atoms in amorphous InGaZnO₄ of low density (5.53 g/cm³)", "cell": {"name": "cell 8, site 142", "atoms_with_no_defect": "In24 Ga24 Zn24 O96", "side_Å": 13.19, "film's_density_g/cm³": 5.53}, "charge": "−1", "hydrogen_is": "H on metal", "atoms_within_4_Å_of_the_defect_or_described_below,_by_their_numbers_in_this_cell,_xyz_in_Å": "H 168: 0.00 0.00 0.00; Ga 46: -1.72 0.24 0.07; Zn 58: 1.33 1.13 0.56; Zn 51: 1.10 -1.67 0.77; O 166: -1.56 1.59 -1.31; O 97: 2.01 -0.20 1.69; O 112: -2.16 -1.43 -0.62; O 124: -1.91 0.18 1.99; O 159: 0.16 2.59 1.04; O 142: -0.64 -2.39 1.45; O 74: 1.59 -2.48 -0.94; Zn 55: -1.04 0.85 -3.02; O 140: 2.60 1.99 -0.62; Ga 34: -1.57 -1.62 2.87; In 10: -0.73 3.68 -0.47; In 14: -1.27 2.55 2.56; O 108: -3.75 0.79 0.15; Zn 64: -2.60 -1.48 -2.41; Ga 41: 2.59 -1.73 -2.25; Ga 29: -2.44 -2.97 0.39; O 80: 1.52 -0.89 -3.51", "about_this_form": ["This form came from a search for H on metal, which usually isn't the lowest at this charge: in r²SCAN a hydroxyl beside a metal–metal bond is often lower.", "The film doesn't go back once this defect is undone, so its changes include a lasting rearrangement."], "nuclei": [{"nucleus": "²H of atom 168", "is": "an H on metal", "neighbours_(and_how_many_O_each_metal_has)": "Ga at 1.74 Å (4 O), Zn at 1.83 Å (3 O), Zn at 2.14 Å (4 O); nearest O at 2.58 and 2.63 Å", "C_Q_MHz": {"r²SCAN": 0.049, "LAK": 0.051, "HSE06": 0.051}, "η": {"r²SCAN": 0.39, "LAK": 0.4, "HSE06": 0.4}}, {"nucleus": "¹⁷O of atom 108", "is": "the most changed O within 4 Å", "neighbours_(and_how_many_O_each_metal_has)": "Ga at 2.10 Å (4 O), In at 2.13 Å (5 O), In at 2.13 Å (6 O), In at 2.19 Å (6 O)", "from_the_defect_Å": 3.84, "in_the_perfect_film": "Ga at 1.96 Å (4 O), In at 2.21 Å (5 O), In at 2.21 Å (5 O), In at 2.23 Å (6 O)", "moved_from_there_Å": 0.2, "in_the_perfect_film_in_r²SCAN": {"C_Q_MHz": -1.85, "η": 0.27}, "C_Q_MHz": {"r²SCAN": -1.88, "LAK": -1.8, "HSE06": -1.95}, "η": {"r²SCAN": 0.51, "LAK": 0.45, "HSE06": 0.55}}, {"nucleus": "⁷¹Ga of atom 46", "is": "the nearest metal to an H on metal", "neighbours": "O at 1.86, 1.93, 1.94 and 2.10 Å; H at 1.74 Å; nearest metal Zn at 3.14 Å", "from_the_defect_Å": 1.74, "in_the_perfect_film": "O at 1.83, 1.83, 1.88 and 1.96 Å; nearest metal Zn at 3.10 Å", "moved_from_there_Å": 0.26, "in_the_perfect_film_in_r²SCAN": {"C_Q_MHz": 22.2, "η": 0.77}, "C_Q_MHz": {"r²SCAN": -7.6, "LAK": -7.5, "HSE06": -7.9}, "η": {"r²SCAN": 0.45, "LAK": 0.46, "HSE06": 0.49}}], "other_atoms_within_4_Å": {"columns": "the atom (and its neighbours), its distance from the defect in Å, C_Q in MHz in the perfect film in r²SCAN, the same here in r²SCAN, LAK and HSE06, and η here in r²SCAN", "rows": ["Zn 58 (3 O and 1 H, was 4 O) 1.83 19.6 30.5 30.8 30.9 0.57", "Zn 51 (4 O and 1 H, was 4 O) 2.14 21.2 15.5 15.6 15.7 0.73", "O 166 (In2GaZn, was GaZn2) 2.58 5.11 4.19 3.96 4.30 0.50", "O 97 (InZn2) 2.63 4.77 4.22 3.76 4.51 0.78", "O 112 (Ga2Zn) 2.66 4.85 5.83 5.46 6.04 0.23", "O 124 (In2Ga2, was InGa2) 2.77 3.19 2.87 -2.70 2.95 0.95", "O 159 (In2Zn) 2.79 5.03 4.93 4.55 5.11 0.26", "O 142 (Ga2Zn2) 2.87 -2.62 -3.14 -3.04 -3.24 0.74", "O 74 (GaZn2) 3.09 4.36 4.79 4.40 4.95 0.64", "Zn 55 (3 O, was 4 O) 3.30 20.0 51.1 52.1 51.6 0.12", "O 140 (InZn2) 3.33 4.40 4.24 3.83 4.43 0.50", "Ga 34 (5 O) 3.65 -13.4 -24.9 -25.2 -26.1 0.05", "In 10 (6 O, was 5 O) 3.78 307 338 333 358 0.66", "In 14 (6 O, was 5 O) 3.83 -253 -241 -239 -255 0.90", "Zn 64 (4 O) 3.84 -27.3 -26.4 -26.6 -27.8 0.55", "Ga 41 (4 O) 3.84 19.0 20.7 20.7 21.5 0.41", "Ga 29 (5 O) 3.86 -14.4 -11.3 -11.4 -11.6 0.68", "O 80 (InGa2, was InGa2Zn) 3.93 -1.20 3.64 3.41 3.72 0.28"]}, "run_times": ["r²SCAN ground state, with core levels and field gradients, in VASP, 2 runs (168 to 169 atoms): 586 to 925 s each on 16 vCPUs (AMD EPYC).", "LAK ground state, with core levels and field gradients, in VASP (169 atoms): 1,037 s on 16 vCPUs (AMD EPYC).", "HSE06 ground state, with core levels and field gradients, in VASP (169 atoms): 4,177 s on 16 vCPUs (Intel Xeon)."]}